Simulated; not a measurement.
{"formula": "MgCr2O4", "space_group": "Cmcm", "property": "relaxed structure and ground state", "method": {"name": "rVV10", "program": "VASP 6.6.1", "in_general": "The crystal is relaxed with density functional theory in VASP, a plane-wave PAW code, using rVV10, a nonlocal van der Waals functional, with spin. DFT starts from a learned potential's guess (PET-MAD or PET-OMat) where that lies near the starting structure, and from the starting structure too where the guess goes far. A few collinear magnetic orders are tried wherever a moment survives, and the relaxation keeps the starting symmetry unless such an order lowers it. All this is at 0 K, for perfectly ordered crystals, without zero-point energy, spin–orbit coupling or a Hubbard U. VASP gives the energies, forces and stresses, and our own optimiser moves the atoms and the cell, with the stress corrected for the finite cutoff.", "caveats": ["This functional's exchange is a GGA's, which makes a magnetic insulator's gap far too narrow, or closes it. In our test rev-vdW-DF2 gave NiCl₂ 1.0 eV, where HSE06 gave 4.2."]}, "notes": ["This functional's exchange is a GGA's, which makes a magnetic insulator's gap far too narrow, or closes it. In our test rev-vdW-DF2 gave NiCl₂ 1.0 eV, where HSE06 gave 4.2."], "values": {"volume_Å3_per_atom": 9.59, "density_g_per_cm3": 4.75, "formation_energy_eV_per_atom": -2.335, "band_gap_eV": 1.25, "least_direct_gap_eV": 1.37, "magnetic_order": "antiferromagnetic", "net_spin_moment_μB_per_formula_unit": 0.0, "largest_atomic_spin_moment_μB": 2.25}, "structure": {"cell": {"a": 2.863, "b": 9.594, "c": 9.781}, "sites": [["Mg", "4c", 0, 0.1135, 0.25], ["Cr", "8f", 0, 0.368, 0.0716], ["O", "4a", 0, 0, 0], ["O", "4c", 0, 0.4626, 0.25], ["O", "8f", 0, 0.2721, 0.6147]], "relaxed_in": "rVV10", "starting_structure": "a calculated one from the Materials Project", "before_relaxation": {"space_group": "Cmcm", "cell": {"a": 2.926, "b": 9.672, "c": 9.829}, "sites": [["Mg", "4c", 0, 0.1092, 0.25], ["Cr", "8f", 0, 0.3668, 0.0717], ["O", "4a", 0, 0, 0], ["O", "4c", 0, 0.4633, 0.25], ["O", "8f", 0, 0.2703, 0.6136]]}}, "notes_on_the_results": {"notes": ["Relaxed MgCr₂O₄: space group Cmcm, 14 atoms in the primitive cell, 9.59 Å³ per atom, 4.75 g/cm³", "Neighbours: Mg has 8 O (2 at 2.04, 4 at 2.24 and 2 at 2.68 Å). Cr has 6 O (1 at 1.97, 2 at 2.01 and 3 at 2.04 Å) [CrO₆ octahedron, angles 83 to 97°]. O1 has 4 Cr at 2.04 Å and 2 Mg at 2.68 Å. O2 has 2 Cr at 1.97 Å and 2 Mg at 2.04 Å. O3 has 3 Cr (2 at 2.01 and 1 at 2.04 Å) and 2 Mg at 2.24 Å. The shortest Mg–Mg distance is 2.86 Å, Cr–Cr 2.86 Å and Mg–Cr 3.00 Å.", "Formation energy: −2.335 eV per atom, from hcp Mg (space group P6_3/mmc), antiferromagnetic bcc Cr (space group Im-3m) and O₂ molecules.", "Magnetism: antiferromagnetic, with no net moment. Spins are opposed in all of the Cr–Cr pairs at 2.86 Å and in all at 2.89 Å. The pairs that O bridges at over 140° are Cr–O–Cr at 4.07 Å (180°), all parallel. The moments within atomic spheres, whose radii are about 0.4 of each atom's shortest bond and so grow with it, are Cr ±2.25, O2 ±0.05 μB.", "This is the lowest state found from 14 collinear starts. On the structure relaxed from parallel spins, rougher runs with fewer k-points give the states these energies in meV per Cr, by the share of Cr–Cr pairs that are opposed: this order (all at 2.91 Å, all at 2.93 Å, none at 3.47 Å and none at 4.13 Å), −108; all at 2.91 Å, all at 2.93 Å, all at 3.47 Å and none at 4.13 Å, −108; all at 2.91 Å, none at 2.93 Å, none at 3.47 Å and all at 4.13 Å, −102; all at 2.91 Å, none at 2.93 Å, all at 3.47 Å and all at 4.13 Å, −102; parallel, 0. With each relaxed and with the full k-points, this state lies 125 meV per Cr below parallel spins. The list leaves out further states, from −69 up.", "This order strains the crystal by up to 0.3% and shifts atoms by up to 0.02 Å, which is averaged out in the structure above.", "Band gap (rVV10): 1.25 eV, indirect. The least direct gap is 1.37 eV. That is in the zone of the magnetic cell, which is twice as large as the crystal's primitive cell and folds its bands."]}, "run_times": {"this_calculation": ["VASP, rVV10 single point, 10 runs (14 atoms): from 66 s (80 k-points, light settings) to 3.6 min (40 k-points, spin-polarised, light settings) on 16 vCPUs, summing to 22 min.", "VASP, rVV10 single point, 11 runs (28 atoms, spin-polarised): from 2.8 min (40 k-points, light settings) to 8.5 min (90 k-points) on 32 vCPUs, summing to 49 min.", "The learned potential PET-OMat, finite-difference Hessian to precondition DFT's relaxation, 3 runs: from 12 s to 14 s (both of those: 28 atoms) on 4 vCPUs (AMD EPYC), summing to 39 s.", "VASP, rVV10 relaxation (14 atoms, 80 k-points, spin-polarised, 3 steps): 6.8 min on 16 vCPUs (AMD EPYC).", "VASP, rVV10 relaxation, 2 runs (28 atoms, 18 k-points, spin-polarised): 11 min (4 steps) and 58 min (5 steps) on 32 vCPUs.", "VASP, rVV10 single point with band energies (28 atoms, 90 k-points, bands at 204 k-points, spin-polarised): 33 min on 32 vCPUs (AMD EPYC).", "Together these used 88 vCPU-hours."]}}